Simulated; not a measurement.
{"formula": "TaMnB2", "space_group": "Pnma", "property": "orbital make-up of the electronic states", "method": {"name": "r²SCAN, with Löwdin's projections of the states", "program": "our DFT code", "known_error": "In our tests on 61 crystals, our DFT code and VASP agreed within 0.05 eV on a centre and 1 point on a share nine times in ten, but another choice of orbitals often changes a share by 10 to 60% of itself, and typically moves a centre by 0.1 eV, or by 0.3 for an early metal's d and 0.7 for a metal's p."}, "notes": ["Our DFT code projects the states on free atoms' orbitals, made orthogonal by Löwdin's method, and our own script averages over energy, so counts and shares are approximate.", "A shell's centre is the mean energy of the middle 80% of its filled states, over all its element's atoms, and its marks are the means around their 10% and 90% points. Its count includes its share of the bonds, so a formally empty shell has one too.", "Energies are from the Fermi level, and states are counted down to −12 eV, or −17 for Ta 5d and B 2p. A shell may have gaps between its marks, so its centre is a mean and needn't be a level. Weight in a distant band can pull a mark far out, and the centre too.", "Densities of states are of both spins, and are converged to about 5%, except beside narrow peaks and in dips. Those at the Fermi level are averaged over about 0.1 eV, so beside a steep edge they take in its tail.", "The rest of the states lies in shells that aren't named, such as most elements' outer s, or in no orbital, as between the atoms. Most metals' empty p shells aren't projected on, so their neighbours' counts and shares take in part of that weight.", "These states are calculated without spin–orbit coupling, which would split Ta 5d.", "The remaining notes are on the crystal's structure and ground state.", "r²SCAN can give a metal moments that are too large, or that the real one lacks, and can choose the wrong order."], "structure": {"cell": {"a": 6.149, "b": 3.063, "c": 8.288}, "sites": [["Ta", "4c", 0.1362, 0.25, 0.1311], ["Mn", "4c", 0.4899, 0.25, 0.8919], ["B", "4c", 0.1616, 0.25, 0.8282], ["B", "4c", 0.2447, 0.25, 0.4224]], "relaxed_in": "r²SCAN", "starting_structure": "a calculated one from the Alexandria database"}, "values": {"filled_shells": {"Ta 5d": {"electrons_per_atom": 3.9, "centre_eV": -3.74, "lower_mark_eV": -8.3, "upper_mark_eV": -0.9}, "Mn 3d": {"electrons_per_atom": 5.8, "centre_eV": -2.41, "lower_mark_eV": -5.4, "upper_mark_eV": -0.5}, "B 2p": {"electrons_per_atom": 2.6, "centre_eV": -5.03, "lower_mark_eV": -9.3, "upper_mark_eV": -2.2}}, "states_at_the_fermi_level_per_eV_per_atom": 0.36, "mean_states_per_eV_per_atom_in_ranges_from_the_fermi_level": {"−1.5 to 0 eV": 0.5, "−0.3 to 0 eV": 0.37, "0 to 0.3 eV": 0.44, "0 to 1.5 eV": 0.4}, "shares_at_the_fermi_level_percent": {"Mn 3d": 55, "Ta 5d": 28, "B 2p": 12, "the rest": 4}, "states_at_the_fermi_level_per_eV_per_atom_of_its_element": {"Ta 5d": 0.39, "Mn 3d": 0.79, "B 2p": 0.088}}, "ground_state": {"method": "r²SCAN", "program": "our DFT code", "energy_above_hull_meV_per_atom": 101, "magnetic_order": "antiferromagnetic"}, "notes_on_the_results": {"notes": ["Within 1.5 eV of the Fermi level the density of states, per eV and atom and averaged over about 0.1 eV, is highest (0.60) at −0.90 eV. Within 1.5 eV of the Fermi level it is lowest (0.28) at +0.65 eV."]}, "run_times": {"this_property": ["Our DFT code, r²SCAN single point with density of states (16 atoms, 360 k-points, 1,848-point k-mesh for the density of states, spin-polarised): 1.7 min on 16 vCPUs (AMD EPYC)."]}}